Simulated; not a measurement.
{"formula": "Tl3Fe2S4", "space_group": "Pnma", "property": "electric field gradients and quadrupole couplings", "method": {"name": "r²SCAN", "program": "dft", "known_error": "In our tests on 74 crystals, none a known magnet or with a U, 83 quadrupole couplings lay typically 10% from the measured ones, but small ones can be far off, and in four salts with nearly degenerate d orbitals Fe's Mössbauer splittings were mostly 1.6 to 3 times too large."}, "notes": ["The gradients are for atoms at rest. Vzz is the tensor's principal value of largest size. A coupling is the size of eQVzz/h, for the isotope's tabulated quadrupole moment Q (Stone, IAEA, INDC(NDS)-0833, 2021). A site's number counts its element's sites in the structure's order.", "Spin–orbit coupling is left out, which can move the gradients at and beside Tl. In our tests it moved some heavy elements' by next to nothing, and Bi's in Bi₂Se₃ by over half.", "We haven't compared a gradient at Tl1 and Tl2 with measurement, so the known error doesn't cover it.", "The gradients are those of the magnetic state, whose order, uneven filling of the orbitals or slight distortion can give a site a gradient or an asymmetry that the structure's symmetry forbids. Where it makes a site's atoms differ, the largest is given. An NQR line leaves out the hyperfine field of that order, which would split it.", "The remaining notes are on the crystal's structure and ground state.", "r²SCAN can choose the wrong magnetic order, or give one to a crystal that really has none."], "caution": "The crystal's structure or ground state is in some doubt; see the notes after the results.", "structure": {"cell": {"a": 7.501, "b": 10.728, "c": 11.252}, "sites": [["Tl", "4c", 0.0948, 0.25, 0.2235], ["Tl", "8d", 0.0376, 0.0799, 0.8627], ["Fe", "8d", 0.0314, 0.1269, 0.5306], ["S", "4c", 0.2655, 0.25, 0.4693], ["S", "4c", 0.3747, 0.25, 0.8349], ["S", "8d", 0.1332, 0.5504, 0.6209]], "relaxed_in": "r²SCAN", "starting_structure": "a measured one from the Crystallography Open Database"}, "values": {"sites": {"Tl1": {"Vzz_1e21_V_per_m2": -7.54, "asymmetry": 0.35}, "Tl2": {"Vzz_1e21_V_per_m2": -3.88, "asymmetry": 0.38}, "Fe": {"Vzz_1e21_V_per_m2": 7.49, "asymmetry": 0.54}, "S1": {"Vzz_1e21_V_per_m2": 1.36, "asymmetry": 0.16, "Vzz_axis": "at 46° to its shortest bond (to Fe)", "isotope": "33S", "quadrupole_coupling_size_MHz": 2.28, "highest_NQR_line_MHz": 1.15}, "S2": {"Vzz_1e21_V_per_m2": -0.88, "asymmetry": 0.01, "Vzz_axis": "along a", "isotope": "33S", "quadrupole_coupling_size_MHz": 1.48, "highest_NQR_line_MHz": 0.741}, "S3": {"Vzz_1e21_V_per_m2": -2.73, "asymmetry": 0.22, "Vzz_axis": "at 86° to its shortest bond (to Fe)", "isotope": "33S", "quadrupole_coupling_size_MHz": 4.58, "highest_NQR_line_MHz": 2.31}}}, "ground_state": {"method": "r²SCAN", "program": "dft", "energy_above_hull_meV_per_atom": 0, "magnetic_order": "antiferromagnetic"}, "notes_on_the_results": {"notes": ["By Löwdin's projections, S1's p orbital along the axis of Vzz holds 1.57 electrons, and the two across it 1.60 each on average; S2's p orbital along the axis of Vzz holds 1.60 electrons, and the two across it 1.59 each on average; S3's p orbital along the axis of Vzz holds 1.64 electrons, and the two across it 1.57 each on average. These counts move charge from anions to cations, so they compare only between sites with like neighbours, and to about 0.03 electron. In our tests an imbalance of under 0.2 electron followed the gradient poorly.", "The remaining notes are on the crystal's structure and ground state.", "Without a U, the gap in r²SCAN of a compound with moments on an open d shell can be several times too narrow."]}, "run_times": {"this_property": ["r²SCAN single point with electric field gradients (36 atoms, 54 k-points, spin-polarised): 2.1 min on 16 vCPUs (AMD EPYC).", "r²SCAN single point (36 atoms, 54 k-points, spin-polarised): 3.0 min on 16 vCPUs (AMD EPYC).", "Together these used 82 vCPU-minutes."]}}